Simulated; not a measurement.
{"formula": "YZr5", "space_group": "Cm", "property": "electric field gradients and quadrupole couplings", "method": {"name": "r²SCAN", "program": "dft", "known_error": "In our tests on 74 crystals, 83 quadrupole couplings of various elements lay typically 10% from the measured ones, and within 25% four times in five, though small ones can be far off."}, "notes": ["The gradients are for atoms at rest. Vzz is the tensor's principal value of largest size. A coupling is the size of eQVzz/h, for the isotope's tabulated quadrupole moment Q (Stone, IAEA, INDC(NDS)-0833, 2021). A site's number counts its element's sites in the structure's order."], "caution": "Some of these results are doubtful; see the notes after them.", "values": {"sites": {"Y": {"Vzz_1e21_V_per_m2": -4.96, "asymmetry": 0.54}, "Zr1": {"Vzz_1e21_V_per_m2": 5.48, "asymmetry": 0.38, "Vzz_axis": "at 40° to its shortest bond (to Zr)", "isotope": "91Zr", "quadrupole_coupling_size_MHz": 23.3, "highest_NQR_line_MHz": 6.81}, "Zr2": {"Vzz_1e21_V_per_m2": 4.08, "asymmetry": 0.35, "Vzz_axis": "at 31° to its shortest bond (to Zr)", "isotope": "91Zr", "quadrupole_coupling_size_MHz": 17.4, "highest_NQR_line_MHz": 5.1}, "Zr3": {"Vzz_1e21_V_per_m2": 7.22, "asymmetry": 0.24, "Vzz_axis": "at 24° to its shortest bond (to Zr)", "isotope": "91Zr", "quadrupole_coupling_size_MHz": 30.7, "highest_NQR_line_MHz": 9.11}, "Zr4": {"Vzz_1e21_V_per_m2": -2.92, "asymmetry": 1.0, "isotope": "91Zr", "quadrupole_coupling_size_MHz": 12.4, "highest_NQR_line_MHz": 3.29}, "Zr5": {"Vzz_1e21_V_per_m2": 8.67, "asymmetry": 0.07, "Vzz_axis": "at 26° to its shortest bond (to Y)", "isotope": "91Zr", "quadrupole_coupling_size_MHz": 36.9, "highest_NQR_line_MHz": 11.1}}}, "structure": {"cell": {"a": 11.91, "b": 3.295, "c": 7.741, "beta": 103.21}, "sites": [["Y", "2a", 0, 0, 0], ["Zr", "2a", 0.0526, 0, 0.6057], ["Zr", "2a", 0.3259, 0, 0.659], ["Zr", "2a", 0.3879, 0, 0.2863], ["Zr", "2a", 0.6686, 0, 0.3381], ["Zr", "2a", 0.7257, 0, 0.9435]], "relaxed_in": "r²SCAN", "starting_structure": "a calculated one from the Alexandria database"}, "ground_state": {"method": "r²SCAN", "program": "dft", "energy_above_hull_meV_per_atom": 64, "magnetic_order": "none"}, "notes_on_the_results": {"notes": ["At Y, a coarser mesh of k-points may change the gradient by up to a quarter, or by 0.04 × 10²¹ V/m² where it is small.", "Where the asymmetry is near 1, Vzz's sign and axis say little.", "The remaining notes are on the crystal's structure and ground state.", "Another structure of this formula, one from OQMD in space group P-62m, lies 16 meV per atom below the crystal."]}, "run_times": {"this_property": ["r²SCAN single point with electric field gradients, 2 runs (6 atoms): 12 s (1,500 k-points) and 45 s (3,240 k-points) on 16 vCPUs."]}}